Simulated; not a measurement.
{"formula": "Sr6Bi2O11", "space_group": "P1", "property": "refractive index and optical absorption", "method": {"name": "r²SCAN by independent particles, moved to HSE06's gap, without excitons, local fields, phonons or spin–orbit coupling", "program": "dft", "known_error": "In our tests on 54 crystals with direct gaps over 1.2 eV, it missed the refractive index measured below the gap by 3% on average, while Abbe numbers were about a quarter too high, and absorption near the edge was often only half the measured."}, "notes": ["If p, d or f levels of Bi form a band edge, spin–orbit coupling mixes them, which can brighten a weak or forbidden transition, though not one that parity forbids, and can shrink the spread between polarisations.", "The onsets share the error of HSE06's gap. In our tests on 150 semiconductors to which it gave 1 to 4 eV, HSE06 missed the measured gap by 0.3 eV on average, and was up to about 1 eV too narrow in ionic ones.", "The remaining notes are on the crystal's structure and ground state.", "The gap in r²SCAN is typically 20 to 30% too narrow, by our tests."], "structure": {"cell": {"a": 6.062, "b": 6.078, "c": 19.614, "alpha": 81.72, "beta": 82.38, "gamma": 60.26}, "sites": [["Sr", "1a", 0, 0, 0], ["Sr", "1a", 0.0226, 0.0851, 0.8166], ["Sr", "1a", 0.1755, 0.2592, 0.4023], ["Sr", "1a", 0.2254, 0.3612, 0.2188], ["Sr", "1a", 0.3082, 0.315, 0.0292], ["Sr", "1a", 0.3824, 0.4451, 0.6904], ["Sr", "1a", 0.4676, 0.5898, 0.5008], ["Sr", "1a", 0.5226, 0.6326, 0.3185], ["Sr", "1a", 0.6603, 0.7204, 0.9012], ["Sr", "1a", 0.6848, 0.801, 0.7186], ["Sr", "1a", 0.8238, 0.8909, 0.5278], ["Sr", "1a", 0.8713, 0.0465, 0.1902], ["Bi", "1a", 0.0212, 0.2485, 0.6094], ["Bi", "1a", 0.3383, 0.4038, 0.8598], ["Bi", "1a", 0.675, 0.6806, 0.1094], ["Bi", "1a", 0.8461, 0.9556, 0.3592], ["O", "1a", 0.0214, 0.6814, 0.1095], ["O", "1a", 0.0381, 0.526, 0.7933], ["O", "1a", 0.0817, 0.678, 0.9272], ["O", "1a", 0.0919, 0.0686, 0.295], ["O", "1a", 0.1524, 0.6894, 0.4186], ["O", "1a", 0.1639, 0.053, 0.5247], ["O", "1a", 0.1839, 0.4853, 0.5822], ["O", "1a", 0.2193, 0.1048, 0.6949], ["O", "1a", 0.231, 0.1444, 0.9131], ["O", "1a", 0.44, 0.6613, 0.8019], ["O", "1a", 0.4773, 0.8223, 0.0237], ["O", "1a", 0.5106, 0.0535, 0.1376], ["O", "1a", 0.5295, 0.212, 0.3041], ["O", "1a", 0.546, 0.5383, 0.1953], ["O", "1a", 0.5988, 0.1208, 0.7951], ["O", "1a", 0.6114, 0.8392, 0.4236], ["O", "1a", 0.6348, 0.2925, 0.9268], ["O", "1a", 0.6765, 0.5943, 0.6102], ["O", "1a", 0.7474, 0.2476, 0.4244], ["O", "1a", 0.7833, 0.0866, 0.635], ["O", "1a", 0.9076, 0.3078, 0.0813], ["O", "1a", 0.9231, 0.6827, 0.291]], "relaxed_in": "r²SCAN", "starting_structure": "a guess, made by putting other elements into another crystal's structure, and relaxing or resizing it with learned potentials"}, "values": {"refractive_index_at_long_wavelengths": 1.93, "electronic_permittivity": 3.74, "refractive_index_at_589_nm": 2.0, "refractive_index_at_589_nm_by_polarisation": {"at 9° from a": 1.98, "at 36° from b": 1.99, "at 37° from c": 2.02}, "birefringence_at_long_wavelengths": 0.024, "birefringence_at_589_nm": 0.033, "abbe_number": 19, "onset_of_direct_absorption_at_1_per_μm_eV": 3.41, "onset_above_band_gap_eV": 0.33, "onset_of_direct_absorption_at_10_per_μm_eV": 3.7, "direct_absorption_at_589_nm_per_μm": 0, "efficiency_of_an_ideal_solar_cell_0.5_μm_thick_by_direct_absorption_percent": 1.7}, "ground_state": {"method": "r²SCAN", "program": "dft", "energy_above_hull_meV_per_atom": 0, "magnetic_order": "none"}, "notes_on_the_results": {"notes": ["Every transition is moved up by 1.03 eV, which makes the least direct gap 3.22 eV, as in HSE06. The band gap in HSE06 is 3.08 eV, and without phonons nothing is absorbed between the two.", "The transition across r²SCAN's least direct gap, at Γ, is weak: its Kane energy 2|p|²/m is 0.08 eV, as a mean over polarisations. That is summed over the 2 transitions within about 0.03 eV of the lowest. No transition at that point up to 3.0 eV higher has a mean Kane energy of 1 eV.", "Some polarisation reaches 1 per μm at 3.38 eV, and at 3.49 eV all of them do, a spread of 0.11 eV. The first polarisation lies at 57° from a and the last at 40° from b, 87° apart.", "Up to 10 eV, the mean ε₂, smoothed, has peaks of 1.9 at 4.0 eV, 2.8 at 5.0 eV and 5.9 at 7.6 eV.", "Sunlight (AM1.5G) offers 1.5 mA/cm² above the band gap of 3.08 eV, of which a film 500 nm thick on a mirror, with no reflection at its front, absorbs 0.7 by direct transitions. With only the radiative loss of a perfect absorber with that gap, a film's efficiency would be 1.7%."]}, "run_times": {"this_property": ["HSE06 single point with band energies (38 atoms, 16 k-points, bands at 2 k-points): 2.3 min on 32 vCPUs (AMD EPYC).", "r²SCAN single point with independent-particle optics, 2 runs (38 atoms, 40 k-points): 66 s (1 k-point for the optics, 117 empty bands) and 23 min (186 empty bands) on 16 vCPUs (AMD EPYC).", "Together these used 7.7 vCPU-hours."]}}